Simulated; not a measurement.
{"formula": "Ba6IrPd", "space_group": "C2/m", "property": "one free layer's structure and bands, and the energy to peel it off the crystal", "method": {"name": "r²SCAN+rVV10", "program": "dft", "known_error": "In our tests its exfoliation energies lay within the wide scatter of measurements for three crystals and 35% under the one measurement for a fourth, and of gapless layers only graphene has been compared, whose work function it put 0.3 eV too low."}, "notes": ["The layer's values leave out spin–orbit coupling.", "The layer was relaxed with about 14 Å of vacuum between its images, keeping its symmetry, and wasn't tested for distortions or unstable vibrations. Its cell is converged to about 0.3% by its stress, with any steps made between relaxations in fixed cells.", "The space group and the ground state are the bulk crystal's, as are the sizes of the errors in the later notes, though their warnings about the method hold for the layer too."], "caution": "Some of these results are doubtful; see the notes after them.", "structure": {"free_layer": {"layer_group_in_its_standard_setting": "cmmm", "cell": {"a": 7.663, "b": 7.663, "gamma": 106.23}, "columns": ["element", "x", "y", "height_Å"], "atoms": [["Ba", 0.2411, 0.2411, -2.083], ["Ba", 0.7589, 0.7589, -2.083], ["Ba", 0.2461, 0.7539, 0.0], ["Ba", 0.7539, 0.2461, 0.0], ["Ba", 0.2411, 0.2411, 2.083], ["Ba", 0.7589, 0.7589, 2.083], ["Ir", 0.0, 0.0, 0.0], ["Pd", 0.5, 0.5, 0.0]], "relaxed_in": "r²SCAN+rVV10"}, "bulk_crystal": {"cell": {"a": 7.741, "b": 13.542, "c": 7.73, "beta": 107.68}, "sites": [["Ba", "4i", 0.2482, 0, 0.7602], ["Ba", "8j", 0.2377, 0.1543, 0.245], ["Ir", "2a", 0, 0, 0], ["Pd", "2d", 0, 0.5, 0.5]], "relaxed_in": "r²SCAN+rVV10", "starting_structure": "a calculated one from the Open Quantum Materials Database"}}, "values": {"exfoliation_energy_meV_per_Å2": 36.2, "exfoliation_energy_meV_per_atom": 258, "layer_band_gap_eV": 0.0, "layer_states_at_fermi_level_per_eV_per_atom": 0.71, "layer_work_function_eV": 2.37, "layer_magnetic_order": "none", "layer_thickness_between_outermost_nuclei_Å": 4.17, "layer_strain_when_freed_percent": {"least": -1.9, "greatest": 0.8}, "layer_spacing_in_the_crystal_Å": 6.77, "shortest_contact_between_layers_Å": 4.64}, "ground_state": {"method": "r²SCAN+rVV10", "program": "dft", "energy_above_hull_meV_per_atom": 14, "magnetic_order": "none"}, "notes_on_the_results": {"notes": ["Those differ slightly, which adds to the error of any difference between the runs, and can by itself fail a check.", "The shortest contact between the crystal's layers is Ba–Ba, which may be partly a chemical bond, unlike those in the van der Waals crystals of our tests."]}, "run_times": {"this_property": ["r²SCAN+rVV10 single point, 5 runs (8 atoms, 490 k-points): 27 to 37 s each on 16 vCPUs (AMD EPYC), summing to 2.7 min.", "r²SCAN+rVV10 single point, 3 runs (8 atoms, 49 k-points, cell with vacuum): from 26 s to 2.4 min (spin-polarised) on 16 vCPUs (AMD EPYC), summing to 5.0 min.", "r²SCAN+rVV10 single point (8 atoms, 64 k-points, cell with vacuum): 65 s on 4 vCPUs (AMD EPYC).", "r²SCAN+rVV10 relaxation in a fixed cell, 5 runs (8 atoms, 49 k-points, cell with vacuum): from 53 s (2 steps) to 92 s (4 steps) on 16 vCPUs (AMD EPYC), summing to 6.1 min.", "r²SCAN+rVV10 single point with band energies (8 atoms, 64 k-points, bands at 68 k-points, cell with vacuum): 36 s on 16 vCPUs (AMD EPYC).", "Together these used 3.9 vCPU-hours."]}}